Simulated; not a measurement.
{"formula": "YbVO4", "space_group": "I4_1/amd", "property": "the optical frequencies, with the atoms that move in each", "method": {"name": "lattice dynamics at Γ, starting from the crystal as relaxed in AM05", "program": "VASP 6.6.1", "run_in": "AM05", "as_run": ["VASP calculated the vibrations at Γ from displacements in AM05, for the relaxed crystal, in its magnetic order."], "in_general": "The harmonic frequencies at the zone centre of the primitive cell are calculated in the ground state's own method and magnetic order, for a metal or an insulator. They leave out the longitudinal shift, anharmonicity and the rest of the zone, so they can't show that a crystal is stable. Against 15 or more crystals' measurements, r²SCAN's and HSE06's highest frequency was typically 2 or 3% off, more if soft. Our DFT code gives the force constants, or VASP the forces on displaced atoms, from which our own scripts take them. The scripts impose the crystal's symmetry and the acoustic sum rule, and find the modes.", "caveats": ["The ground state's runs didn't search the filling of the open d or f shell, so a state of lower energy, perhaps with a gap, may have been missed."]}, "notes": ["VASP calculated the vibrations at Γ from displacements in AM05, for the relaxed crystal, in its magnetic order."], "values": {"lowest_optical_vibration_at_Γ_in_cm⁻¹": 96, "highest_vibration_at_Γ_without_the_longitudinal_shift_in_cm⁻¹": 888}, "structure": {"origin_choice": 2, "cell": {"a": 7.072, "c": 6.212}, "sites": [["Yb", "4a", 0, 0.75, 0.125], ["V", "4b", 0, 0.25, 0.375], ["O", "16h", 0, 0.0637, 0.2005]], "relaxed_in": "AM05", "starting_structure": "a calculated one from the Materials Project"}, "notes_on_the_results": {"notes": ["Optical vibrations at Γ in cm⁻¹, each with the element that has the largest share of its kinetic energy: 96 (100% O), 97 (×2, 85% Yb), 102 (97% Yb), 149 (×2, 85% O), 166 (×2, 34% O), 171 (51% O), 171 (100% O), 225 (×2, 53% O), 225 (×2, 94% O), 246 (52% O), 257 (100% O), 298 (×2, 82% O), 336 (100% O), 352 (100% O), 371 (×2, 86% O), 413 (100% O), 417 (63% O), 461 (79% O), 761 (×2, 67% O), 773 (64% O), 796 (68% O), 809 (×2, 71% O), 867 (100% O), 888 (100% O).", "Each element's frequency in cm⁻¹, if one of its atoms moved in every primitive cell, all in step, with the other atoms held, as a root mean square over sites and directions: Yb 120, V 490 and O 478. The root mean square of all the frequencies at Γ, with the three acoustic ones as zero, is 441 cm⁻¹."]}, "run_times": {"this_calculation": ["VASP, AM05 forces in one displaced cell for Γ phonons, 8 runs (12 atoms, 576 k-points, spin-polarised): 33 min to 3.3 h each on 16 vCPUs, summing to 12 h."]}}